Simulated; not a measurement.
{"formula": "Bi4Se3", "space_group": "R-3m", "property": "lattice thermal conductivity", "of": {"temperature_K": 600}, "method": {"name": "the phonons' Boltzmann equation with three-phonon, four-phonon and isotope scattering but none by electrons, and wave-like tunnelling between branches, on forces from r²SCAN+rVV10", "program": "The DFT code, phono3py 4.13 and FourPhonon 1.3, with our own scripts for the force constants", "known_error": "In our tests near 300 K, some in PBEsol, crystals that were too anharmonic for this method or had imaginary modes came out at 0.3 to 4 times the measured value."}, "notes": ["The supercells' electrons are smeared by 0.2 eV, which weakens any anomaly that comes from the Fermi surface.", "Wavevectors q are in the reciprocal axes of the conventional cell.", "The vibrations are calculated without spin–orbit coupling, which can shift them with such heavy atoms."], "caution": "Some of these results are doubtful; see the notes after them.", "values": {"conductivity_W_per_m_K": null}, "structure": {"cell": {"a": 4.269, "c": 40.78}, "sites": [["Bi", "6c", 0, 0, 0.1456], ["Bi", "6c", 0, 0, 0.2879], ["Se", "3a", 0, 0, 0], ["Se", "6c", 0, 0, 0.4156]], "relaxed_in": "r²SCAN+rVV10", "starting_structure": "a measured one from the Crystallography Open Database"}, "ground_state": {"method": "r²SCAN+rVV10", "program": "dft", "energy_above_hull_meV_per_atom": 5, "magnetic_order": "none"}, "notes_on_the_results": {"notes": ["The conductivity isn't settled at 600 K, since in displacements as large as thermal motion's the cubic forces are 30.3% of the harmonic ones, and we trust this perturbation theory only up to 30%. The fitted force constants give no imaginary phonon.", "The solution itself came to 0.77 W/(m K), as a mean over directions. That and the figures below may be far off, and count as no values. In our tests, crystals that were too anharmonic mostly came out at 0.4 to 0.9 times their measured conductivities, but CuI at 4 times. The force constants were fitted to the forces in 114 randomly displaced supercells, without the long-range forces of Born charges, which need a gap.", "By direction, the solution came to 0.99 W/(m K) in the plane of a and b, and 0.33 along c. The lowest isn't settled, since much of it is tunnelling between modes, which this method overestimates across weakly bound layers or chains.", "In r²SCAN+rVV10 the crystal has no gap, or one of under 0.1 eV. Heat that electrons carry, which is most of a good metal's, is left out, and so is their scattering of phonons. In our test, InAs, InSb and black phosphorus, whose calculated gaps are under 0.1 eV, came within 13% of their measured conductivities. Cu, TiC and θ-TaN came within 15% of the lattice's part in published calculations that have that scattering, but W was 4 times as high. Al was about 2 to 3.5 times as high as published even without it.", "The heat capacity is 1.34 MJ/(m³ K). In displacements as large as classical thermal motion's, the cubic forces are 30% of the harmonic ones. The strongest bonds set that figure, which says little of a loosely held atom. Over all the modes, most of which carry little heat, the phonons' widths are on average 7.7% of their frequencies. Four-phonon collisions make 20% of the scattering of those that carry the heat.", "Half of the heat is carried by phonons below 29 cm⁻¹, and nine tenths below 66, in a spectrum that reaches 165. Half is carried by free paths of over 7.9 nm, in modes that hold 2.8% of the heat capacity. Half is carried by phonons that are faster than 1.2 km/s, and half by those that live longer than 7.3 ps. These medians follow whichever modes still carry the heat, so more scattering can raise them.", "By frequency, in steps of 20 cm⁻¹ from zero, the shares of the heat are 27, 49, 12, 4, 2 and 2%, with 3% above 120. By branch, counted from the lowest at each wavevector, the first 6 carry 21, 24, 19, 8, 8 and 5%, and the other 15 together 15%.", "These are the 8 modes with the largest shares of the heat on this mesh of 1,521 wavevectors, each with its number of equivalent wavevectors, its frequency, speed and lifetime, and their joint share: branch 3 at q = (0, 1/13, 1/3), ×6, 20 cm⁻¹, 2.6 km/s, 20 ps, 3.2%; branch 3 at q = (1/13, 0, 0), ×6, 20 cm⁻¹, 2.9 km/s, 12 ps, 2.7%; branch 2 at q = (1/13, 0, 1/3), ×6, 10 cm⁻¹, 1.4 km/s, 41 ps, 2.0%; branch 2 at q = (1/13, 0, 0), ×6, 11 cm⁻¹, 1.7 km/s, 22 ps, 1.7%; branch 3 at q = (0, 0, 1/3), ×2, 6 cm⁻¹, 2.1 km/s, 120 ps, 1.4%; branch 1 at q = (1/13, 0, 0), ×6, 10 cm⁻¹, 1.6 km/s, 18 ps, 1.3%; branch 1 at q = (1/13, 0, 1/3), ×6, 9 cm⁻¹, 1.4 km/s, 29 ps, 1.3%; branch 2 at q = (1/13, 0, 2/3), ×6, 10 cm⁻¹, 1.1 km/s, 56 ps, 1.3%. The modes nearest Γ also stand for the longer waves that the mesh misses, so their shares, and those of the lowest frequencies, depend on the mesh. The four-phonon rates are sampled at random, so the lifetime and share of a mode that is scattered mostly that way can be far off.", "It would be 28% higher without four-phonon scattering, the same with one isotope of each element, and 3% lower by relaxation times, which treat every collision as resisting the flow. Tunnelling between modes gives 19% of it, or 0.15 W/(m K), which is left out of the shares of the heat above. Tunnelling isn't calculated again for any figure in grains, with one isotope or without four-phonon scattering. Our own correction for the longest sound waves, which phono3py's mesh samples poorly, gives 6% of the conductivity. In grains of 100 nm, whose walls scatter every phonon, it is 0.69 W/(m K), or 90% as much.", "At 600 K its phonons are strongly damped. Heat then also shifts their frequencies, which is left out, and can change the value by a third or more.", "A separate calculation of its harmonic spectrum, by frozen waves, found no imaginary mode at its own wavevectors.", "The remaining notes are on the crystal's structure and ground state.", "The ground state's bands, in r²SCAN+rVV10, touch or overlap only slightly, and that functional can close a real gap."]}, "run_times": {"this_property": ["Drawing of randomly displaced supercells: 1 s on 4 vCPUs (AMD EPYC).", "r²SCAN+rVV10 single point, 118 runs: from 16 s (21 atoms, 32 k-points) to 2.2 min (35 atoms, 24 k-points) on 16 vCPUs, summing to 95 min.", "phono3py and FourPhonon, phonon Boltzmann transport with three-phonon scattering and randomly sampled four-phonon processes, after a fit of force constants to given forces (7 atoms, 1,521 three-phonon q-points): 3.4 min on 16 vCPUs (AMD EPYC).", "Together these used 26 vCPU-hours."]}}